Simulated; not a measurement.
{"formula": "C28H22N2O18Sm2", "space_group": "P-1", "property": "doping limits", "method": {"name": "r²SCAN+rVV10 supercells of the charged native defects, at one k-point, corrected for their size, and set against HSE06's band edges", "program": "VASP 6.6.1, with our DFT code for the band edges and the permittivity, and pydefect 0.10.1 for the correction", "known_error": "Where two crystals' limits differed by 0.75 eV or more, the one with the lower value had reached the higher measured carrier density in 26 of 26 p-type pairs, mostly against three oxides, and 36 of 47 n-type ones, and in wide gaps the limits can be too hopeful by 0.7 eV or more."}, "notes": ["A limit is the Fermi level at which the first of these native defects costs nothing, and says nothing of whether a dopant dissolves or is shallow.", "The remaining notes are on the crystal's structure and ground state.", "Sm is calculated as trivalent, with its 4f electrons held in the core, so their moment and levels are left out. Its PAW file is pslibrary's, regenerated with an added f projector that was set by agreement with VASP.", "Sm's empty 4f level may really lie below the conduction band, and narrow the gap.", "The gap in r²SCAN+rVV10 is usually too narrow, unless a real 4f level lies inside it."], "structure": {"cell": {"a": 7.218, "b": 8.42, "c": 11.875, "alpha": 74.45, "beta": 87.19, "gamma": 85.75}, "sites": [["N", "2i", 0.0102, 0.2074, 0.0659], ["H", "2i", 0.0885, 0.1143, 0.5622], ["H", "2i", 0.062, 0.1008, 0.3551], ["H", "2i", 0.1059, 0.3753, 0.8492], ["H", "2i", 0.0941, 0.305, 0.5313], ["H", "2i", 0.1387, 0.7251, 0.7969], ["H", "2i", 0.1827, 0.1319, 0.9399], ["H", "2i", 0.2072, 0.1582, 0.7176], ["H", "2i", 0.3635, 0.7515, 0.9133], ["H", "2i", 0.3937, 0.9537, 0.0837], ["H", "2i", 0.4152, 0.1343, 0.7429], ["H", "2i", 0.4283, 0.385, 0.9261], ["Sm", "2i", 0.3007, 0.6888, 0.496], ["C", "2i", 0.0217, 0.8007, 0.8186], ["C", "2i", 0.0424, 0.6273, 0.1324], ["C", "2i", 0.073, 0.4833, 0.3416], ["C", "2i", 0.0903, 0.1015, 0.2648], ["C", "2i", 0.1145, 0.7014, 0.0218], ["C", "2i", 0.1618, 0.1215, 0.0326], ["C", "2i", 0.1603, 0.5584, 0.2243], ["C", "2i", 0.2401, 0.9983, 0.235], ["C", "2i", 0.2774, 0.0229, 0.1128], ["C", "2i", 0.3058, 0.6946, -0.0004], ["C", "2i", 0.3535, 0.5572, 0.2048], ["C", "2i", 0.4066, 0.0429, 0.5148], ["C", "2i", 0.4228, 0.62, 0.0911], ["C", "2i", 0.4885, 0.4799, 0.3], ["O", "2i", 0.0178, 0.2132, 0.5733], ["O", "2i", 0.0844, 0.5714, 0.655], ["O", "2i", 0.164, 0.478, 0.4311], ["O", "2i", 0.2652, 0.9584, 0.5345], ["O", "2i", 0.2924, 0.1203, 0.7811], ["O", "2i", 0.335, 0.89, 0.3094], ["O", "2i", 0.4071, 0.1898, 0.517], ["O", "2i", 0.4284, 0.6546, 0.7011], ["O", "2i", 0.4819, 0.4464, 0.6218]], "relaxed_in": "r²SCAN+rVV10", "starting_structure": "a measured one from the Crystallography Open Database"}, "values": {"host_band_gap_eV": 4.06, "p_type_limit_above_valence_band_eV": null, "n_type_limit_below_conduction_band_eV": null, "growth_for_these_limits": "the one that needs the least gas", "are_only_lower_bounds": true}, "ground_state": {"method": "r²SCAN+rVV10", "program": "our DFT code", "energy_above_hull_meV_per_atom": 171, "magnetic_order_without_4f_moments": "none"}, "notes_on_the_results": {"notes": ["The limits are from vacancies of N, H, Sm, C and O; the vacancies of whole C₁₃NH₇O₅, H₂O and C₂O₄ groups; interstitial N, H, Sm, C and O; the antisites Sm on N, Sm on H, Sm on C, Sm on O, N on Sm, N on H, N on C, N on O, H on Sm, H on N, H on C, H on O, C on Sm, C on N, C on H, C on O, O on Sm, O on N, O on H and O on C. Of the sites of H, C and O, only three each were calculated. Net charges are in brackets, with any spin. The elements' usual charges are no guide here, so each is taken with its electrons paired at growing charges of both signs, up to one that is too great for it, and beyond 4 only as far as its ions' full charges lead. One that involves only Sm keeps its usual charge, though. Unpaired electrons are tried where one of those states has a level for them. A listed state needn't be the defect's stable one anywhere in the gap, and at a high charge may include carriers that the host traps beside it. A defect that rebuilds its bonds in a way that wasn't calculated may cost less, which would make a limit too hopeful. No group was calculated as an interstitial. The supercell has 144 atoms, and its images lie 10.7 Å apart. There, at one mean-value k-point, away from Γ, VASP relaxed 545 defect structures with PBEsol, and then, with r²SCAN+rVV10, each defect's best at each charge that it held. A relaxation stops, often at its first step in the second functional, once it is predicted to gain under 4 meV more in the first or 8 meV in the second, and that gain is counted. One that runs out of steps may have up to 50 meV left. The size correction (after Kumagai and Oba) uses a static permittivity of 4.2 to 5.8 by axis.", "Aligned by the mean electrostatic potential, HSE06's valence-band top lies 0.39 eV below r²SCAN+rVV10's, and its conduction-band bottom 0.37 eV above r²SCAN+rVV10's, whose gap is 3.30 eV with the supercell's settings. The 4f electrons of Sm are held in the core, so any band edge, level or trapping that they would bring is left out. HSE06 can make a gap this wide too narrow, and both limits too hopeful. In our tests the limits were up to 0.7 eV too hopeful in main-group oxides and nitrides, and the gaps fell shortest in salts, while those of titanates and a tantalate were about right. The chemical potentials are bounded by the crystal's competing phases, calculated in our DFT code with r²SCAN+rVV10 at 0 K, and by H₂, N₂ and O₂ at 1000 K and 1 bar, with free energies from CODATA and the NIST-JANAF tables. Any lower form of its own formula is ignored. These energies put the crystal 171 meV per atom above its competing phases of other formulas, so it is taken as level with them, which narrows the chemical potentials' range or fixes them. No growth is in equilibrium with so unstable a crystal. Its own atoms' chemical potentials are on average 0.17 eV higher than those that are used, and one element's may be many times that, which could shift a limit either way.", "p-type limit: not settled, since a calculation gave no energy for the C vacancy (4+), Sm on N (4+) and C on Sm (3+), the atoms didn't settle around the C₂O₄ vacancy (2+) and the whole cell rearranged around the C₁₃NH₇O₅ vacancy (2+), which might pin first. The structures that did settle put it at 1.01 eV or more, counted from the valence-band top into the gap. With the Fermi level at that value, interstitial H (+) costs nothing. This is with chemical potentials, counted from the elements at 0 K, of −0.46 eV for N, −0.42 eV for H, −6.85 eV for Sm, 0.00 eV for C and −2.36 eV for O, in equilibrium with elemental C, solid H₂O from the Materials Project, solid (NH₄)₄(CO₃)(HCO₃)₂·H₂O from the Materials Project, solid Sm(CO₃)(OH) from the Materials Project and solid NH₄HCO₃ from the Materials Project. By these energies the crystal can't form from H₂, N₂ and O₂ at 1000 K and 1 bar (−0.71 eV for H, −1.03 eV for N and −1.10 eV for O), so the growth that needs the least of those gases is taken, whether or not it is the best. For p-type doping it is usually the worst.", "In that growth, with the Fermi level at the valence-band top, the formation energies, in the order in which the donors would pin it, are −1.01 eV for interstitial H (+), −0.89 eV for N on C (+), −0.81 eV for H on O (+), −0.87 eV for the O vacancy (2+), 0.29 eV for N on O (+), 1.21 eV for interstitial C (2+), 0.62 eV for C on N (+), 2.87 eV for interstitial Sm (3+), 3.11 eV for Sm on H (2+), 3.11 eV for interstitial Sm (2+, spin 1/2), 1.63 eV for H on C (+), 1.74 eV for O on H (+), 3.49 eV for Sm on O (2+, spin 1/2), 3.65 eV for interstitial O (2+), 3.95 eV for N on H (2+), 4.34 eV for the C vacancy (2+), 2.30 eV for O on N (+), 2.45 eV for the H vacancy (+), 2.90 eV for N on H (+, spin 1/2), 2.94 eV for interstitial N (+), 3.02 eV for the C vacancy (+, spin 1/2), 3.18 eV for Sm on C (+), 3.25 eV for interstitial O (+, spin 1/2), 3.49 eV for C on H (+), 4.71 eV for Sm on H (+, spin 1/2), 5.11 eV for Sm on O (+) and 10.65 eV for N on Sm (+, spin 1/2). Where a defect costs more at a greater charge, by these energies it never takes that charge with the Fermi level in the gap. For the N vacancy (+), a lower form of the H vacancy (+), a lower form of the C vacancy (2+), a lower form of interstitial Sm (3+), Sm on N (2+), a lower form of Sm on H (2+), Sm on C (3+), a lower form of Sm on O (+), Sm on O (3+), Sm on O (5+), a lower form of N on H (2+), a lower form of N on O (+), a lower form of H on C (+), C on Sm (+), a lower form of C on H (+), C on H (3+), C on O (2+), C on O (4+) and O on C (2+) there is only a rough estimate from PBEsol, by which each would pin the Fermi level later. Interstitial H (+) has 1 O at 0.97 Å.", "n-type limit: not settled, since a calculation gave no energy for the N vacancy (3−), interstitial O (4−) and H on N (2−), which might pin first. The structures that did settle put it at 1.38 eV or more, counted from the conduction-band bottom into the gap. With the Fermi level at that value, C on N (−) costs nothing. This is in the same growth.", "In that growth, with the Fermi level at the conduction-band bottom, the formation energies, in the order in which the acceptors would pin it, are −1.38 eV for C on N (−), −0.52 eV for O on H (−), −0.40 eV for H on C (−), −0.32 eV for the H vacancy (−), −0.01 eV for interstitial H (−), 0.12 eV for the C vacancy (2−), 0.83 eV for H on Sm (2−), 1.49 eV for the Sm vacancy (3−), 0.65 eV for N on O (−), 1.33 eV for O on C (2−), 1.98 eV for interstitial O (2−), 3.13 eV for H on C (3−), 1.08 eV for O on C (−, spin 1/2), 1.22 eV for the C vacancy (−, spin 1/2), 1.23 eV for N on C (−), 3.04 eV for the Sm vacancy (2−, spin 1/2), 1.52 eV for H on O (−), 3.18 eV for interstitial C (2−), 3.49 eV for the O vacancy (2−), 2.03 eV for interstitial N (−), 2.06 eV for interstitial O (−, spin 1/2), 4.32 eV for C on O (2−), 5.37 eV for C on Sm (2−, spin 1/2), 2.71 eV for the O vacancy (−, spin 1/2), 6.07 eV for N on Sm (2−), 6.39 eV for O on Sm (2−, spin 1/2), 6.47 eV for Sm on H (2−, spin 1), 13.33 eV for Sm on N (4−), 10.97 eV for Sm on N (3−, spin 1/2), 7.44 eV for Sm on O (2−, spin 1/2), 3.73 eV for H on Sm (−, spin 1/2), 3.76 eV for C on O (−, spin 1/2), 4.23 eV for O on N (−), 4.29 eV for C on H (−, spin 1), 4.76 eV for Sm on C (−), 10.53 eV for Sm on N (2−), 5.65 eV for C on Sm (−), 7.36 eV for N on Sm (−, spin 1/2), 7.46 eV for Sm on O (−), 8.49 eV for O on Sm (−) and 9.37 eV for Sm on N (−, spin 1/2). Where a defect costs more at a greater charge, by these energies it never takes that charge with the Fermi level in the gap. For the N vacancy (−), the C vacancy (4−), a lower form of interstitial C (2−), Sm on C (3−), a lower form of Sm on O (−), N on Sm (4−), N on H (2−), a lower form of N on C (−), a lower form of N on O (−), C on Sm (3−), a lower form of C on H (−, spin 1), C on H (3−), a lower form of C on O (2−) and O on Sm (3−) there is only a rough estimate from PBEsol, by which each would pin the Fermi level later. C on N (−) has 3 C at 1.40 to 1.46 Å, where N had 3 C at 1.36 to 1.43 Å.", "The N vacancy (3+), the N vacancy (2+), the H vacancy (3+), the O vacancy (4+), the O vacancy (3+), the C₁₃NH₇O₅ vacancy (4+), the C₁₃NH₇O₅ vacancy (3+), the H₂O vacancy (2+), the H₂O vacancy (+), the C₂O₄ vacancy (4+), the C₂O₄ vacancy (3+), interstitial N (3+), interstitial N (2+), interstitial H (3+), interstitial C (4+), interstitial O (4+), interstitial O (3+), Sm on H (4+), N on Sm (2+), N on H (4+), N on C (3+), N on C (2+), N on O (3+), N on O (2+), H on Sm (2+), H on Sm (+), H on N (2+), H on N (+), H on C (3+), H on C (2+), H on O (3+), H on O (2+), C on N (3+), C on N (2+), C on O (6+), C on O (5+), O on Sm (+), O on N (3+), O on N (2+), O on H (3+), O on H (2+), O on C (4+) and O on C (3+) are left out, since each doesn't hold that charge here, and takes electrons from the valence band or from distant atoms. The H vacancy (3−), the H vacancy (2−), the O vacancy (4−), the O vacancy (3−), the C₁₃NH₇O₅ vacancy (2−), the H₂O vacancy (2−), the C₂O₄ vacancy (2−), the C₂O₄ vacancy (−), interstitial N (3−), interstitial N (2−), interstitial H (3−), interstitial H (2−), interstitial C (4−), interstitial C (3−), Sm on H (4−), Sm on O (3−), N on H (4−), N on H (3−), N on C (3−), N on C (2−), N on O (3−), N on O (2−), H on Sm (4−), H on Sm (3−), H on N (4−), H on N (3−), H on C (2−), H on O (3−), H on O (2−), C on N (3−), C on N (2−), C on O (4−), C on O (3−), O on Sm (5−), O on Sm (4−), O on N (3−), O on N (2−), O on H (3−), O on H (2−), O on C (4−) and O on C (3−) are left out, since each doesn't hold that charge here, and gives electrons to the conduction band or to distant atoms. The H vacancy (2+), the O vacancy (+), interstitial H (2+), interstitial C (+), interstitial C (3+), Sm on N (6+), Sm on H (3+), Sm on C (2+), N on H (3+), the H₂O vacancy (−), interstitial C (−), Sm on H (3−) and N on Sm (6−) are left out, since each gave no energy, so a limit may in truth lie deeper in the gap. Whether a defect holds a charge was tested only in PBEsol or r²SCAN, so a state that is left out might be held with the Fermi level between r²SCAN's band edge and HSE06's. One of the runs for each of interstitial N (+), interstitial N (3+), interstitial C (2+), interstitial C (4+), interstitial O (4+), Sm on C (+), Sm on C (3+), Sm on O (5+), N on Sm (2+), N on H (2+), N on O (+), H on Sm (2+), H on N (2+), H on C (+), H on C (3+), C on Sm (+), C on H (3+), C on O (2+), C on O (4+), C on O (6+), O on Sm (+), O on N (3+), O on H (+), O on H (3+), O on C (2+), O on C (4+), the C vacancy (2−), the C vacancy (4−), the O vacancy (2−), interstitial N (3−), interstitial H (3−), interstitial O (2−), Sm on H (2−, spin 1), Sm on H (4−), Sm on O (3−), N on Sm (4−), N on H (2−), N on C (3−), H on N (4−), H on C (3−), H on O (3−), C on N (3−), C on H (3−), C on O (2−), O on Sm (−), O on Sm (3−), O on Sm (5−), O on C (2−) and O on C (4−) gave no usable energy, so a cheaper form may have been missed. A hole or an electron in a wide orbital that is made of a band's own states is taken to move with that band's edge from r²SCAN to HSE06. The formation energies above include that change, which is 0.77 eV for the C vacancy (2+), 0.39 eV for N on Sm (+, spin 1/2), 0.75 eV for the O vacancy (2−), 0.37 eV for the O vacancy (−, spin 1/2), 0.75 eV for Sm on N (2−), 1.49 eV for Sm on N (4−), 0.75 eV for Sm on N (3−, spin 1/2), 1.12 eV for Sm on H (2−, spin 1), 0.39 eV for H on Sm (−, spin 1/2), 0.75 eV for H on O (−) and 0.37 eV for C on H (−, spin 1)."]}, "run_times": {"this_property": ["Our DFT code, r²SCAN single point, 2 runs (72 atoms): 28 s (18 k-points) and 67 s (72 k-points) on 16 vCPUs (Intel Xeon).", "Our DFT code, r²SCAN single point with band energies, 4 runs (72 atoms): from 26 s (18 k-points, bands at 15 k-points) to 76 s (18 k-points, bands at 96 k-points) on 16 vCPUs (Intel Xeon), summing to 3.5 min.", "Our DFT code, HSE06 single point with band energies (72 atoms, 12 k-points, bands at 4 k-points): 6.2 min on 32 vCPUs (Intel Xeon).", "Our DFT code, r²SCAN DFPT Γ-point phonons, permittivity and Born charges with their ground state (72 atoms, 18 k-points, 144-point k-mesh for the field's response in a reduced basis): 4.4 h on 16 vCPUs (Intel Xeon).", "pydefect, finite-size charge corrections, 535 runs: 2 to 5 s each on 4 vCPUs, summing to 24 min.", "Our DFT code, r²SCAN DFPT permittivity and Born charges with their ground state (72 atoms, 18 k-points, 144-point k-mesh for the field's response in a reduced basis): 21 min on 16 vCPUs (Intel Xeon).", "Our DFT code, RPA@r²SCAN dielectric matrix at one q-point with its ground state (72 atoms, 2 k-points, 2,891 empty bands, 100 eV screening cutoff): 4.8 min on 16 vCPUs (Intel Xeon).", "Our DFT code, DD-RSH-CAM single point (72 atoms, 12 k-points): 4.1 min on 32 vCPUs (AMD EPYC).", "Our DFT code, DD-RSH-CAM's screened stand-in single point with band energies (72 atoms, 12 k-points, bands at 4 k-points): 8.5 min on 32 vCPUs (Intel Xeon).", "Its runs, timed or not, include those on the perfect crystal, and any on an element, but not those behind its hull of competing phases."]}}